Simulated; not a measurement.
{"defect": "a vacancy of O", "passivant": "F", "place": "0.9 Å into the amorphous Al₂O₃ from interface 1, amorphous HfO₂ under amorphous Al₂O₃", "stack": "amorphous HfO₂ on amorphous Al₂O₃", "series": ["the passivants of one O vacancy (at O201, a vacancy of O) in a stack of amorphous HfO₂ on amorphous Al₂O₃, by the passivant", "F at the O vacancy of amorphous Al₂O₃ in a stack of amorphous HfO₂ on amorphous Al₂O₃, by its depth at interface 1, amorphous HfO₂ under amorphous Al₂O₃", "F, at the vacancy that O201 leaves in a stack of amorphous HfO₂ on amorphous Al₂O₃, and in stacks made from the same glass, by the share of Zr among Hf and Zr"], "model": "The clean cell has 250 atoms and is 11.0 × 11.0 Å in the plane. It repeats 12 Å of amorphous HfO₂ and 11 Å of amorphous Al₂O₃, with no vacuum. The periodic stack has 12 Å of amorphous HfO₂ and 11 Å of amorphous Al₂O₃, with two abrupt interfaces and no hydrogen. Both glasses were melted and quenched together, with walls to keep their cations from mixing, on the learned potential NEP89, and then annealed on the learned potential PET-MAD, while a restraint kept the layers from polarising along the normal. This one was chosen from 8 that r²SCAN relaxed, by their energies, gaps, built-in fields and odd coordinations. r²SCAN aged it by keeping whichever of 210 local disturbances lowered it, and relaxed its atoms and its period at a fixed area. It is one model of many possible local structures.", "method": "Plane-wave PAW DFT in our DFT code, with waves that fade out about a cutoff of 510 eV and end at 561, the one k-point (¼, ¼, ¼) and 0.01 eV of Gaussian smearing. The meta-GGA r²SCAN and the screened hybrid HSE06 each relaxed all the atoms, at a fixed lattice. The learned potential PET-MAD, which knows no charge, relaxed 50 starts of the bare defect and 46 with the passivant, and proposed their forms. Rough neutral single points, and then the relaxed states' orbitals, suggested which charges could be stable with the Fermi level between about -0.2 and 5.6 eV on HSE06's scale below. No charge past ±4 was tried, nor past ±2 in a cell that differs from the clean one only by an O atom or an added H. r²SCAN relaxed the likeliest forms, and any that were built by rule, with the charge +2, +1, 0, −1 or −2 when bare and +1 or 0 with the passivant. In each charge that the bare defect or the passivated one held, it also relaxed any new form among the lowest two that another learned potential found from those forms and 32 or more distortions. For the bare and the passivated defect that search had two rounds, whose starts and forms are counted together, repeats included. The second had more and other distortions, and handed up to twice as many forms to r²SCAN. HSE06 relaxed the lowest of them, and further starts. Each charge's lowest state was then solved again with a free spin and a search for lower electronic states. A charge counts only if it stays at the defect, and its periodic images are removed by this study's own solution of Komsa and Pasquarello's model for layered dielectrics. The single points are only of the charges that HSE06 holds. So small a cell can't show a shallow level. A layer's band edges are calculated apart, in the same functional on a k-mesh, and lined up by the potential at its inner atoms. They are the bulk material's, and lack a thin layer's confinement, though a monolayer's are those of the lone sheet. A crystal's have r²SCAN's shift from spin–orbit coupling, which nothing else has, and a glass's lie in the tails of its bands. No energy has vibrations or temperature.", "known_errors": "Against 10 measured activation energies of H₂'s reaction with dangling bonds and of the H's loss, with zero-point terms, HSE06 was 0.35 eV off on average (16% of their size). That missed our marks, but beat predicting no change between like cases. The others' mean misses were: HISS 0.36 eV (17%), r²SCAN 0.39 eV (18%). At the Si and Ge of a channel, its barriers counted from H₂ in the gas were on average 0.33 eV too low (21%), and its energies to free an H atom 0.48 eV too high (18%). Some of the measured barriers count from H₂ dissolved in the oxide, which could move that first error by 0.1 eV (6%) either way. Those are all in Si, SiGe, SiC or SiO₂, and no other material's, passivant's or step's energy was checked. r²SCAN's anharmonic X–H stretches were on average 2.6% from 12 measured ones, some of them on free surfaces. That failed our check, as it did no better between like cases than predicting no change. Against 10 measured levels of dangling bonds at Si and SiC under SiO₂, HSE06 was 0.58 eV off on average (28% of the gap). That failed our check, as it did no better between like cases than predicting no change. On Si its +1/0 levels were on average 0.31 eV too low (28%), and its 0/−1 levels 0.13 eV too high (12%). On SiC those of a C adatom over a second-layer C, which may not be the measured centre, were 2.01 eV too high (62%). Against 46 measured levels of main-group defects in bulk crystals, placed in the middle of such stacks' channels, HSE06 gave a value for 43, and was 0.13 eV off on average (7% of the gap). That missed our marks, but beat predicting no change between like cases. Against 24 measured levels of transition metals placed likewise, HSE06 was 0.18 eV off on average (13% of the gap). That passed our check. Against 9 measured levels in insulators, which are less surely assigned, HSE06 gave a value for 7, and was 0.54 eV off on average (8% of the insulator's calculated gap), mostly too low. That missed our marks, but beat predicting no change between like cases. Against 36 measured valence offsets at insulators, HSE06 was 0.73 eV off on average (36% of their size), mostly too low. That missed our marks, but beat predicting no change between like cases. HSE06's isotropic hyperfine couplings were a median of 22% from 9 measured ones. That missed our marks, but beat predicting no change between like cases. This stack's HSE06 barrier for electrons from amorphous HfO₂ into amorphous Al₂O₃, as a mean over its interfaces, is 0.35 eV (126%) under the difference of their measured barriers on Si, and has the opposite sign, so which side's band edge is the higher is probably wrong here. A 4×4 k-mesh moved r²SCAN's formation energies of seven defects by up to 0.03 eV (about 1%) in a stack on Si that is 12 Å wide, and a Si vacancy's by 0.18 eV (about 5%) in one of 11 Å. The search for forms had one round unless the method says two, and it can miss a lower one, above all in a glass. After one round, a harder search put some charge over 0.1 eV lower in r²SCAN in 18 of 70 random defects, by 0.55 eV on average (19% of those formation energies) and up to 1.3. After two, a third round did so in 8 of 50 others, by 0.47 eV on average (23% of those formation energies) and up to 1.0. A state with fewer than two unpaired electrons had our DFT code's light search for lower electronic states, and its standard one lowered none of 180 such states. In 139 defects, VASP's r²SCAN levels on the same structures differed by 0.02 eV on average (0.8% of the first layer's HSE06 gap). In 73 cases drawn at random, a wider search from another seed found a passivated form over 0.1 eV lower in r²SCAN for 21, by up to 3.44 eV (74% of its binding energy). In 69 cases, VASP's r²SCAN binding energy on the same structures differed by 0.03 eV on average (0.5%).", "notes": ["The lone interstitial: In HSE06's charge −1 it brings the new bonds Hf37–O219, O119–Al149, Al133–O232, Al138–O224, Al140–O205, Al149–O205, Al150–O223, Al166–F251 and Al169–F251. Charge +1 is lower in part of the gap, with holes in a new bond between two of the stack's anions beside the F. In HSE06's charge −1 the stack has rebonded well beyond the defect, and an atom over 5 Å away has moved by over 1 Å. Its energy and levels include that rearrangement.", "In HSE06 the conduction band of amorphous Al₂O₃ reaches into the gap of amorphous HfO₂, to 5.32 eV, so a level or a Fermi level over that lies in that band.", "Bare: In charge +2 the atoms ended in different forms in HSE06 and r²SCAN, so part of their difference is one of structure.", "Bare: No vacancy was annealed. An ionic glass can close up around an ionised one, so charge +2 may reach lower forms, which would raise its levels. In two bulk cells of amorphous IGZO, anneals gained 0.5 to 0.9 eV, though much of that may have been the glass's own ageing.", "With the passivant: Other charges were tried only in r²SCAN, which gave none that HSE06 took up. This cell can't show a shallow level."], "conventions": "Edges, levels and orbitals count from each functional's own valence edge of amorphous HfO₂, where that layer comes nearest to the bare defect, though a lone interstitial inside that layer counts from the edge at its own place. A built-in field makes that edge vary with depth, which moves any energy that changes the charge. A binding energy is what it takes to remove the passivant, and a reaction energy is negative where passivation gives energy off. An energy at an edge or at mid-gap has the Fermi level there in amorphous HfO₂, and each defect in its lowest held charge. Atoms keep their numbers in the clean stack, added ones follow those, and z runs across the layers. Each near atom is at its periodic image nearest the defect, so a bond may cross the cell's edge. An IAO charge is an atom's charge in our DFT code's intrinsic atomic orbitals.", "band_edges_eV": {"HSE06": {"amorphous HfO₂": {"valence": 0.0, "conduction": 5.55}, "amorphous Al₂O₃": {"valence": -0.12, "conduction": 5.32}}, "HISS": {"amorphous HfO₂": {"valence": 0.0, "conduction": 6.36}, "amorphous Al₂O₃": {"valence": -0.19, "conduction": 6.31}}, "TASK": {"amorphous HfO₂": {"valence": 0.0, "conduction": 5.32}, "amorphous Al₂O₃": {"valence": -0.06, "conduction": 6.06}}, "r²SCAN": {"amorphous HfO₂": {"valence": 0.0, "conduction": 4.44}, "amorphous Al₂O₃": {"valence": -0.06, "conduction": 4.31}}}, "binding_energy_eV": {"against a free F atom": {"with both in charge +1": {"HSE06": 7.38, "HISS": 7.61, "r²SCAN": 7.63}, "at the valence edge": {"HSE06": 3.41, "HISS": 3.01, "r²SCAN": 4.53}, "at mid-gap": {"HSE06": 6.19, "HISS": 6.19, "r²SCAN": 6.76}, "at the conduction edge": {"HSE06": 5.19, "HISS": 5.3, "r²SCAN": 5.84}}, "against interstitial F, as found at one place 5.5 Å into the amorphous Al₂O₃": {"at the valence edge, with that in its lowest charge, which in HSE06 is +1": {"HSE06": 0.08, "r²SCAN": 1.79}}}, "reaction_energy_at_mid-gap_eV": {"exchanging atoms with F₂ molecules": {"HSE06": -5.41, "HISS": -5.54, "r²SCAN": -5.9}, "from HF, giving off 1/2 H₂": {"HSE06": -2.51, "HISS": -2.5, "r²SCAN": -3.08}}, "effect on the gap of amorphous HfO₂": {"bare, it has a deep level in the gap; with the passivant, it has the charge +1 across the gap, as a fixed charge or an ionised donor": ["HSE06", "HISS", "r²SCAN"]}, "lowest_held_charges_as_the_Fermi_level_rises_through_that_gap": {"bare": {"HSE06": ["+2", "0"], "HISS": ["+2", "0"], "TASK": ["+2", "0"], "r²SCAN": ["+2", "0"]}, "passivated": {"HSE06": ["+1"], "HISS": ["+1"], "r²SCAN": ["+1"]}}, "charge_transition_levels_eV": {"bare": {"+2/+1, which are never the lowest together in HSE06": {"HSE06": 3.96, "HISS": 4.61, "TASK": 3.58, "r²SCAN": 3.09}, "+2/0": {"HSE06": 3.66, "HISS": 4.32, "TASK": 3.28, "r²SCAN": 2.88}, "+1/0, which are never the lowest together in HSE06": {"HSE06": 3.37, "HISS": 4.04, "TASK": 2.98, "r²SCAN": 2.66}}, "passivated": "No deep level was found."}, "agreement_of_the_functionals": {"spread_of_the_binding_energy_at_mid-gap": "0.57 eV, or 9% of HSE06's binding energy", "all_give_the_reaction_with_the_elements_one_sign": true, "all_give_one_effect_on_the_gap": true}, "bare_at_mid-gap_in_HSE06": [{"charge": "+2", "net_spin_moment_mu_B": 0, "atoms": [{"atom": "Al158", "bonds_angstrom": {"O66": 1.75, "O245": 1.784, "O232": 1.786, "O88": 1.897}, "bond_angles_degrees": [88.3, 97.0, 97.4, 106.1, 127.5, 131.4], "iao_charge": 1.29, "iao_charge_in_the_clean_stack": 1.29}, {"atom": "Al123", "bonds_angstrom": {"O221": 1.73, "O116": 1.748, "O188": 1.769, "O100": 1.836}, "bond_angles_degrees": [91.4, 93.0, 105.8, 109.5, 114.0, 131.8], "iao_charge": 1.31, "iao_charge_in_the_clean_stack": 1.27}, {"atom": "Hf17", "bonds_angstrom": {"O50": 1.99, "O93": 2.034, "O197": 2.058, "O210": 2.098, "O85": 2.167, "O81": 2.28}, "iao_charge": 1.6, "iao_charge_in_the_clean_stack": 1.66}, {"atom": "Hf8", "bonds_angstrom": {"O213": 2.017, "O103": 2.065, "O41": 2.082, "O77": 2.106, "O226": 2.222, "O90": 2.238}, "iao_charge": 1.61, "iao_charge_in_the_clean_stack": 1.58}, {"atom": "O82", "bonds_angstrom": {"Al131": 1.681, "Hf22": 1.98}, "bond_angles_degrees": [130.3], "iao_charge": -0.86, "iao_charge_in_the_clean_stack": -0.86}, {"atom": "Hf31", "bonds_angstrom": {"O58": 2.017, "O51": 2.034, "O179": 2.069, "O215": 2.12, "O216": 2.132, "O89": 2.244}, "iao_charge": 1.57, "iao_charge_in_the_clean_stack": 1.54}, {"atom": "O99", "bonds_angstrom": {"Hf19": 2.077, "Hf16": 2.094, "Hf21": 2.197}, "bond_angles_degrees": [99.2, 103.0, 108.7], "iao_charge": -0.8, "iao_charge_in_the_clean_stack": -0.82}, {"atom": "Hf40", "bonds_angstrom": {"O104": 2.054, "O90": 2.058, "O89": 2.063, "O47": 2.096, "O179": 2.168, "O111": 2.231}, "iao_charge": 1.58, "iao_charge_in_the_clean_stack": 1.58}], "distances_across_the_defect_angstrom": {"Al123–Hf17": 4.19, "Al158–Al123": 4.2, "Al158–Hf17": 4.58}, "new_bonds_angstrom": {"Hf8–O90": 2.24, "Hf40–O111": 2.23, "O88–Al158": 1.9, "O115–Al126": 2.11, "Al128–O195": 2.16, "Al133–O232": 1.98, "Al162–O191": 2.07}, "broken_bonds_angstrom": {"Hf8–O82": 2.95, "Hf31–O99": 2.9, "Hf40–O50": 3.74, "Hf40–O226": 3.08, "Al124–O232": 2.86, "Al130–O243": 2.87}, "largest_move_of_a_host_atom_angstrom": {"within 5 Å": 0.89, "beyond": 0.6}, "included_correction_for_periodic_images_eV": 0.11}], "passivated_in_HSE06": [{"charge": "+1", "net_spin_moment_mu_B": 0, "atoms": [{"atom": "F251", "bonds_angstrom": {"Al158": 1.78, "Hf17": 2.301}, "bond_angles_degrees": [133.3], "iao_charge": -0.51}], "new_bonds_angstrom": {"Hf17–F251": 2.3, "Al158–F251": 1.78}, "largest_move_of_a_host_atom_angstrom": {"within 5 Å": 0.38, "beyond": 0.12}, "included_correction_for_periodic_images_eV": 0.07, "near_atoms_angstrom": {"F251": [0.0, 0.0, 0.0], "Al158": [-1.15, -1.36, -0.08], "Hf17": [0.82, 1.47, -1.57], "O66": [-1.21, -1.51, -1.83], "Al123": [2.3, -1.14, 0.95], "O245": [-0.15, -2.75, 0.29], "O197": [-0.76, 2.58, -0.74], "O221": [2.41, -1.58, -0.74], "O100": [2.79, 0.57, 1.2], "O232": [-2.74, -1.24, 0.75], "O188": [1.27, -1.77, 2.25], "O50": [1.49, -0.21, -2.76], "O81": [1.39, 2.86, 0.37], "O85": [-0.75, 1.15, -2.93], "O243": [-0.91, 2.06, 2.38], "Al127": [-0.41, 3.1, 1.04], "O210": [2.92, 1.48, -1.59]}}], "higher_forms_with_the_passivant": {"charge +1": {"r²SCAN": [{"eV_higher": 0.53, "net_spin_moment_mu_B": 0, "new_bonds_angstrom": {"Hf8–O90": 2.27, "Hf17–F251": 2.14, "O88–Al158": 1.96, "O115–Al126": 2.23, "Al123–F251": 1.94, "Al133–O232": 2.06}, "broken_bonds_angstrom": {"Hf2–O50": 3.0, "Hf8–O82": 3.03, "Hf39–O83": 3.09, "Al124–O232": 2.68}}]}}, "charges_tried_and_not_held_with_the_passivant": {"r²SCAN": {"0": "an electron lay in the stack's own empty states, wholly or in part"}}, "run_times": ["r²SCAN relaxation in our DFT code, 52 runs (249 to 251 atoms): 68 to 1,849 s each on 16 vCPUs (AMD EPYC, Intel Xeon, Intel Xeon 6975P-C).", "search of the defect's forms with the learned potential PET-MAD, 6 runs (249 to 251 atoms): 164 to 373 s each on 16 vCPUs (AMD EPYC, Intel Xeon).", "r²SCAN single point with a search for lower states in our DFT code, 10 runs (249 to 251 atoms): 233 to 1,778 s each on 16 vCPUs (AMD EPYC, Intel Xeon).", "r²SCAN rough single points on the proposed forms in our DFT code, 10 runs (249 to 251 atoms): 58 to 593 s each on 16 vCPUs (AMD EPYC, Intel Xeon, Intel Xeon 6975P-C).", "r²SCAN relaxation in our DFT code, 9 runs (249 to 250 atoms): 12 to 30 s each on one H100.", "relaxations with a learned potential, and not DFT, 14 runs (249 to 251 atoms): 5 to 19 s each on one shared H100.", "HSE06 relaxation in our DFT code, 4 runs (249 to 250 atoms): 449 to 593 s each on 16 vCPUs (AMD EPYC).", "HSE06 single point with a search for lower states in our DFT code (250 atoms): 50 s on one H200.", "HSE06 relaxation in our DFT code, 3 runs (249 atoms): 530 to 2,183 s each on 32 vCPUs (AMD EPYC, Intel Xeon).", "HSE06 single point with a search for lower states in our DFT code, 3 runs (249 atoms): 885 to 2,227 s each on 32 vCPUs (AMD EPYC, Intel Xeon).", "HISS single point with a search for lower states in our DFT code, 3 runs (249 atoms): 1,129 to 4,516 s each on 32 vCPUs (AMD EPYC, Intel Xeon).", "HISS single point with a search for lower states in our DFT code (250 atoms): 88 s on one H200.", "TASK single point with a search for lower states in our DFT code, 4 runs (249 to 250 atoms): 205 to 784 s each on 16 vCPUs (AMD EPYC, Intel Xeon).", "r²SCAN single point with a search for lower states in our DFT code (250 atoms): 16 s on one H100.", "HSE06 relaxation in our DFT code, 7 runs (250 to 251 atoms): 21 to 47 s each on one H100.", "HSE06 single point with a search for lower states in our DFT code, 4 runs (250 to 251 atoms): 49 to 58 s each on one H100.", "HISS single point with a search for lower states in our DFT code (250 atoms): 66 s on one H100."]}